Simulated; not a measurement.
{"formula": "Ag2CdGeS4", "space_group": "I-42m", "property": "Raman spectrum", "method": {"name": "harmonic modes at Γ, from force constants, Born charges and Raman tensors by perturbation theory in r²SCAN, with Placzek's formula for a powder's areas at 532 nm and 300 K, off resonance", "program": "The DFT code, with our own scripts for the modes, their symmetries and their areas", "known_error": "In our tests on 40 insulators, half of 110 measured Raman lines were met within 1.4%, and nine in ten within 7%; the line of largest area was the one that is measured strongest in 8 of 10 crystals (whose spectra we took from memory), and no efficiency was set against a measured one."}, "notes": ["Strongest means of largest area. Widths aren't calculated, and a narrow line may stand taller.", "Only a few kinds of bond are examined in naming a mode's motion, so it may also stretch others.", "The remaining notes are on the crystal's structure and ground state.", "r²SCAN puts Cu's and Ag's filled d levels too high, so such a compound's gap is typically 0.6 to 1.1 eV too narrow, and can close."], "caution": "Some of these results are doubtful; see the notes after them.", "structure": {"cell": {"a": 5.607, "c": 11.712}, "sites": [["Ag", "4d", 0, 0.5, 0.25], ["Cd", "2a", 0, 0, 0], ["Ge", "2b", 0, 0, 0.5], ["S", "8i", 0.2248, 0.2248, 0.3848]], "relaxed_in": "r²SCAN", "starting_structure": "a calculated one from the Alexandria database"}, "values": {"lines_allowed_by_symmetry": 14, "strongest_line_cm-1": 349, "strongest_line_percent_of_area": 50, "strongest_line_efficiency_1e-9_per_cm_per_sr": 6200, "total_efficiency_1e-9_per_cm_per_sr": 12000, "lines": [{"frequency_cm-1": 35, "symmetry": "E", "area_percent_of_strongest": null, "kinetic_energy_and_motion": "Ag 47%, Cd 38%"}, {"frequency_cm-1": 49, "symmetry": "B1", "area_percent_of_strongest": null, "kinetic_energy_and_motion": "Ag 91%"}, {"frequency_cm-1": 60, "symmetry": "E", "area_percent_of_strongest": 8, "kinetic_energy_and_motion": "Ag 85%"}, {"frequency_cm-1": 75, "symmetry": "B2", "area_percent_of_strongest": 2, "kinetic_energy_and_motion": "Cd 68%, Ge 16%"}, {"frequency_cm-1": 136, "symmetry": "B2", "area_percent_of_strongest": 4, "kinetic_energy_and_motion": "Ag 50%, Ge 28%, S 21%; stretches Ag–S"}, {"frequency_cm-1": 139, "symmetry": "E", "area_percent_of_strongest": 3, "kinetic_energy_and_motion": "Cd 30%, Ge 28%, S 26%"}, {"frequency_cm-1": 215, "symmetry": "E", "area_percent_of_strongest": 43, "kinetic_energy_and_motion": "S 75%, Ge 16%; bends GeS₄ groups"}, {"frequency_cm-1": 247, "symmetry": "E", "area_percent_of_strongest": 7, "kinetic_energy_and_motion": "S 87%; turns GeS₄ groups"}, {"frequency_cm-1": 271, "symmetry": "B2", "area_percent_of_strongest": 1, "kinetic_energy_and_motion": "S 80%; bends GeS₄ groups"}, {"frequency_cm-1": 271, "symmetry": "B1", "area_percent_of_strongest": 5, "kinetic_energy_and_motion": "S 91%; bends GeS₄ groups"}, {"frequency_cm-1": 276, "symmetry": "A1", "area_percent_of_strongest": 21, "kinetic_energy_and_motion": "S 100%; bends GeS₄ groups"}, {"frequency_cm-1": 349, "symmetry": "A1", "area_percent_of_strongest": 100, "kinetic_energy_and_motion": "S 100%; stretches Ge–S symmetrically"}, {"frequency_cm-1": 354, "symmetry": "E", "area_percent_of_strongest": 5, "kinetic_energy_and_motion": "S 71%, Ge 29%; stretches Ge–S antisymmetrically"}, {"frequency_cm-1": 372, "symmetry": "B2", "area_percent_of_strongest": "<1", "kinetic_energy_and_motion": "S 67%, Ge 33%; stretches Ge–S antisymmetrically"}], "optical_modes_by_where_symmetry_allows_them": {"Raman": "2A1 + 2B1", "Raman and infrared": "4B2 + 6E", "neither Raman nor infrared": "A2"}, "mean_electronic_permittivity": 6.54}, "ground_state": {"method": "r²SCAN", "program": "dft", "energy_above_hull_meV_per_atom": 15, "magnetic_order": "none"}, "notes_on_the_results": {"notes": ["Its lines under 50 cm⁻¹ aren't counted among the strongest, in the shares or in the efficiencies. They lie close to the laser's own line, and their areas go nearly as the inverse square of an unsure frequency. As calculated, and in percent of the strongest line above 50 cm⁻¹, those areas are 13 at 35 and 3 at 49 cm⁻¹.", "In the vibration at 349 cm⁻¹, with the largest move of an atom taken as 0.1 Å, the first-order changes of length include +0.10 Å for Ge–S (2.24 Å long), −0.04 Å for Ag–S (2.54 Å long) and −0.04 Å for Cd–S (2.57 Å long).", "With a least direct gap of only 0.96 eV in r²SCAN, the Raman strengths are rough, and in our test a gap of 1.2 eV gave ZnO the wrong strongest line. They grow fast as a gap narrows, so any error in the gap shows in them, and a laser of 2.33 eV that is near the real gap, or above it, gives other strengths, by resonance.", "Polar modes are given at their transverse frequencies, with only the Raman area that is scattered within about 15 cm⁻¹ of those. Their longitudinal and oblique waves scatter at other frequencies, up to 392 cm⁻¹, and are left out of the lines, the total and the shares.", "A separate calculation of its harmonic spectrum, by frozen waves, found no imaginary mode at its own wavevectors.", "The remaining notes are on the crystal's structure and ground state.", "The crystal lies 15 meV per atom above another structure of this formula, one from the Materials Project in space group Pna2_1."]}, "run_times": {"this_property": ["r²SCAN DFPT Γ-point phonons, permittivity and Born charges with their ground state (8 atoms, 147 k-points, further k-points of its own for the field's response): 37 s on 16 vCPUs (AMD EPYC).", "r²SCAN DFPT Raman tensors and χ⁽²⁾ with their ground state (8 atoms, 4×4×4 k-mesh, 10×10×10 k-mesh for the density and further k-points of its own for the field's response): 3.9 min on 16 vCPUs (AMD EPYC).", "Together these used 73 vCPU-minutes."]}}